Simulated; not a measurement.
{"formula": "C18H32MnN2O8P2", "space_group": "P-1", "property": "surface energy and band edges", "of": {"face": "(0 0 1)", "terminations": ["H (out of HPO), with N (out of H2N) at 0.76 Å, C at 0.88 Å, H (out of C3H3) at 1.68 Å, C at 1.83 Å, CH at 2.05 Å, C at 3.05 Å, C at 3.19 Å and 2 H at 3.83 Å beneath it as cut", "H, with CH4 at 1.01 Å, C3H2 (out of C3H3) at 2.06 Å, 2 H (out of H2N) at 2.85 Å, PO (out of HPO) at 3.67 Å and O at 3.85 Å beneath it as cut"]}, "method": {"name": "r²SCAN+rVV10 on a slab, with HSE06 for the band edges that are marked so", "program": "dft", "known_error": "Magnets with a gap are untested, and on ten faces of other crystals ionisation energies were on average 0.8 eV too low in r²SCAN and 0.4 eV off in HSE06, and up to 1.7 and 1.1 too low."}, "notes": ["The slab was started in the crystal's magnetic order, and no other was tried at the face.", "Layers, chains or molecules can stay where the learned potential left them, with forces under the limit, so the outer atoms' moves are unsure.", "The moments are sizes, for each element's outermost atoms, however deep those lie. Each is within a sphere whose radius is about 0.4 of its atom's shortest bond, so a change in that bond at the face changes the value by that alone.", "The cut isn't flat, but goes round some atoms.", "The cut breaks 1.8 N–Mn (2.24 Å) bonds per nm², for the two new faces together.", "The slab's two sides differ, so its energy and stress are their means, and any pair of numbers is in the order of the terminations.", "The slab's atoms weren't shaken in DFT, so any distortion that orders the orbitals at the face may have been missed. In our tests with a U on six faces whose ions have a choice of orbitals, shaking lowered two surface energies, by 12 and 23%.", "The slab is bare and stoichiometric. A learned potential (PET-OMat) chose its cut and starting positions, from which r²SCAN+rVV10 relaxed it, with its middle held. A reconstruction may have been missed.", "The remaining notes are on the crystal's structure and ground state.", "Without a U, the gap in r²SCAN+rVV10 of a compound with moments on an open d shell can be several times too narrow.", "r²SCAN+rVV10 can choose the wrong magnetic order, or give one to a crystal that really has none."], "caution": "Some of these results are doubtful; see the notes after them.", "structure": {"cell": {"a": 6.561, "b": 8.665, "c": 10.166, "alpha": 78.41, "beta": 84.64, "gamma": 80.74}, "sites": [["N", "2i", 0.1971, 0.9823, 0.8096], ["H", "2i", 0.0271, 0.0884, 0.2838], ["H", "2i", 0.0227, 0.5227, 0.8123], ["H", "2i", 0.032, 0.5389, 0.636], ["H", "2i", 0.0251, 0.2871, 0.0374], ["H", "2i", 0.0766, 0.349, 0.7416], ["H", "2i", 0.1712, 0.9213, 0.4972], ["H", "2i", 0.1885, 0.7221, 0.3866], ["H", "2i", 0.2587, 0.2479, -0.0084], ["H", "2i", 0.2699, 0.5279, 0.4763], ["H", "2i", 0.3184, 0.5113, 0.9571], ["H", "2i", 0.3126, 0.2975, 0.3676], ["H", "2i", 0.3453, 0.3167, 0.191], ["H", "2i", 0.3373, 0.9379, 0.32], ["H", "2i", 0.4465, 0.0466, 0.8857], ["H", "2i", 0.4527, 0.6357, 0.3747], ["H", "2i", 0.5337, 0.3715, 0.2802], ["Mn", "1a", 0, 0, 0], ["C", "2i", 0.0152, 0.5327, 0.2679], ["C", "2i", 0.1256, 0.9476, 0.7015], ["C", "2i", 0.2385, 0.9533, 0.5792], ["C", "2i", 0.2475, 0.5397, 0.2642], ["C", "2i", 0.2932, 0.6115, 0.3821], ["C", "2i", 0.3681, 0.3718, 0.2751], ["C", "2i", 0.3879, 0.021, 0.7974], ["C", "2i", 0.4371, 0.9966, 0.5644], ["C", "2i", 0.4891, 0.9703, 0.3213], ["P", "2i", 0.3278, 0.6655, 0.1075], ["O", "2i", 0.1407, 0.2002, 0.0419], ["O", "2i", 0.2296, 0.8354, 0.1074], ["O", "2i", 0.2325, 0.6062, 0.9908], ["O", "2i", 0.4377, 0.3612, 0.9116]], "relaxed_in": "r²SCAN+rVV10", "starting_structure": "a measured one from the Crystallography Open Database", "slab": {"atoms": 189, "thickness_A": 29.8, "surface_cell": {"a": 6.56, "b": 8.66, "gamma": 80.7}}}, "values": {"mean_surface_energy_J_per_m2": 0.2, "ionisation_energy_eV": [4.34, 4.7], "electron_affinity_eV": [3.55, 3.91], "ionisation_energy_hse06_eV": [5.59, 5.92], "electron_affinity_hse06_eV": [3.2, 3.54], "mean_tensile_surface_stress_averaged_over_directions_N_per_m": 0.1, "outer_atoms_move_out_from_slab_middle_A": [{"H": -0.75}, {"H": 0.07}], "moment_within_spheres_of_topmost_atoms_μB": [{"Mn": 4.18}, {"Mn": 4.06}], "their_moment_within_spheres_in_the_crystal_μB": [{"Mn": 4.18}, {"Mn": 4.18}]}, "ground_state": {"method": "r²SCAN+rVV10", "program": "dft", "energy_above_hull_meV_per_atom": 115, "magnetic_order": "ferromagnetic", "kind_of_order_is_decided_in_this_method": false}, "notes_on_the_results": {"notes": ["Relaxing moves H atoms by up to 1.8 Å, so the values are of a face that has rearranged, and may no longer end as it was cut.", "The remaining notes are on the crystal's structure and ground state.", "Its volume ends 7% smaller than in the measured structure from which it began. The calculation leaves out thermal and zero-point expansion.", "The magnetic order is undecided, since the lowest states are too close to rank with confidence."]}, "run_times": {"this_property": ["The learned potential PET-OMat, first guess at the structure, which DFT may not use (63 atoms): 36 s on 4 vCPUs (AMD EPYC).", "The learned potential PET-OMat, screening and relaxations of candidate slabs, 6 runs: from 10 s (at most 96 atoms) to 28 min (at most 200 atoms, 14 faces) on 16 vCPUs (AMD EPYC), summing to 40 min.", "r²SCAN+rVV10 relaxation in a fixed cell, 6 runs (spin-polarised, cell with vacuum): from 2.8 min (126 atoms, 12 k-points, 12 steps) to 7.5 min (189 atoms, 12 k-points, 13 steps) on 16 vCPUs (AMD EPYC), summing to 32 min.", "r²SCAN+rVV10 single point, 13 runs (spin-polarised): from 31 s (63 atoms, 63 k-points) to 4.5 min (189 atoms, 20 k-points, cell with vacuum) on 16 vCPUs (AMD EPYC), summing to 24 min.", "r²SCAN+rVV10 single point with band energies, 5 runs (spin-polarised): from 14 s (63 atoms, 18 k-points, bands at 1 k-point) to 7.7 min (189 atoms, 20 k-points, bands at 20 k-points, cell with vacuum) on 16 vCPUs (AMD EPYC), summing to 16 min.", "HSE06 single point with band energies (63 atoms, 18 k-points, bands at 6 k-points, spin-polarised): 55 s on 32 vCPUs (AMD EPYC).", "HSE06 single point, 3 runs (spin-polarised, cell with vacuum): from 4.7 min (126 atoms, 6 k-points) to 12 min (189 atoms, 4 k-points) on 16 vCPUs (AMD EPYC), summing to 22 min.", "Together these used 36 vCPU-hours.", "These runs were for 3 cuts of its faces together."]}}